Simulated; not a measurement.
{"formula": "Sc2Mn2Zn15", "space_group": "R-3m", "property": "orbital make-up of the electronic states", "method": {"name": "r²SCAN, with Löwdin's projections of the states", "program": "our DFT code", "known_error": "In our tests on 61 crystals, our DFT code and VASP agreed within 0.05 eV on a centre and 1 point on a share nine times in ten, but another choice of orbitals often changes a share by 10 to 60% of itself, and typically moves a centre by 0.1 eV, or by 0.3 for an early metal's d and 0.7 for a metal's p."}, "notes": ["Our DFT code projects the states on free atoms' orbitals, made orthogonal by Löwdin's method, and our own script averages over energy, so counts and shares are approximate.", "A shell's centre is the mean energy of the middle 80% of its filled states, over all its element's atoms, and its marks are the means around their 10% and 90% points. Its count includes its share of the bonds, so a formally empty shell has one too.", "In our tests against measurement (in arXiv:1505.05245 and arXiv:2007.11150), r²SCAN put the d states of Zn and Cd 1.6 to 3.2 eV too high.", "Energies are from the Fermi level, and states are counted down to −12 eV, or −17 for Sc 3d and Zn 3d. A shell may have gaps between its marks, so its centre is a mean and needn't be a level. Weight in a distant band can pull a mark far out, and the centre too.", "Densities of states are of both spins, and are converged to about 5%, except beside narrow peaks and in dips. Those at the Fermi level are averaged over about 0.1 eV, so beside a steep edge they take in its tail.", "The d shell of Sc is wide enough to take in part of the neighbours' states, so its weight in the filled states and at the Fermi level can be too high.", "The remaining notes are on the crystal's structure and ground state.", "r²SCAN can give a metal moments that are too large, or that the real one lacks, and can choose the wrong order."], "caution": "Some of these results are doubtful; see the notes after them.", "values": {"filled_shells": {"Sc 3d": {"electrons_per_atom": 2.3, "centre_eV": -1.53, "lower_mark_eV": -5.5, "upper_mark_eV": -0.2}, "Mn 3d": {"electrons_per_atom": 5.7, "centre_eV": -3.32, "lower_mark_eV": -4.6, "upper_mark_eV": -1.2}, "Zn 3d": {"electrons_per_atom": 10.0, "centre_eV": -7.8, "lower_mark_eV": -8.5, "upper_mark_eV": -7.2}}, "states_at_the_fermi_level_per_eV_per_atom": 0.36, "mean_states_per_eV_per_atom_in_ranges_from_the_fermi_level": {"−1.5 to 0 eV": 0.38, "−0.3 to 0 eV": 0.39, "0 to 0.3 eV": 0.32, "0 to 1.5 eV": 0.44}, "shares_at_the_fermi_level_percent": {"Sc 3d": 32, "Mn 3d": 20, "Zn 3d": 2, "the rest": 47}, "states_at_the_fermi_level_per_eV_per_atom_of_its_element": {"Sc 3d": 1.08, "Mn 3d": 0.68, "Zn 3d": 0.008}}, "structure": {"cell": {"a": 8.76, "c": 12.883}, "sites": [["Sc", "6c", 0, 0, 0.3384], ["Mn", "6c", 0, 0, 0.098], ["Zn", "9d", 0.5, 0, 0.5], ["Zn", "18f", 0.2962, 0, 0], ["Zn", "18h", 0.1627, 0.8373, 0.4827]], "relaxed_in": "r²SCAN", "starting_structure": "a calculated one from the Alexandria database"}, "ground_state": {"method": "r²SCAN", "program": "our DFT code", "energy_above_hull_meV_per_atom": 25, "magnetic_order": "antiferromagnetic"}, "notes_on_the_results": {"notes": ["Within 1.5 eV of the Fermi level the density of states, per eV and atom and averaged over about 0.1 eV, is highest (0.59) at +1.10 eV. Within 1.5 eV of the Fermi level it is lowest (0.28) at +0.25 eV.", "The rest of the states lies in shells that aren't named, such as most elements' outer s, or in no orbital, as between the atoms. At the Fermi level it is so large that the named shells are a poor description. Most metals' empty p shells aren't projected on, so their neighbours' counts and shares take in part of that weight."]}, "run_times": {"this_property": ["Our DFT code, r²SCAN single point with density of states (38 atoms, 5×5×5 k-mesh, 9×9×9 k-mesh for the density of states, spin-polarised): 7.2 min on 16 vCPUs (Intel Xeon)."]}}